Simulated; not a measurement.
{"formula": "Ca3ZnMnO6", "space_group": "R-3c", "property": "electric field gradients and quadrupole couplings", "method": {"name": "r²SCAN+U (U = 1.7 eV on Mn)", "program": "dft", "known_error": "In our tests on 74 crystals, none a known magnet or with a U, 83 quadrupole couplings lay typically 10% from the measured ones, but small ones can be far off, and in four salts with nearly degenerate d orbitals Fe's Mössbauer splittings were mostly 1.6 to 3 times too large."}, "notes": ["The gradients are for atoms at rest. Vzz is the tensor's principal value of largest size. A coupling is the size of eQVzz/h, for the isotope's tabulated quadrupole moment Q (Stone, IAEA, INDC(NDS)-0833, 2021).", "The gradients are those of the magnetic state, whose order, uneven filling of the orbitals or slight distortion can give a site a gradient or an asymmetry that the structure's symmetry forbids. Where it makes a site's atoms differ, the largest is given. An NQR line leaves out the hyperfine field of that order, which would split it.", "The remaining notes are on the crystal's structure and ground state.", "In our tests on oxides, the gap in r²SCAN with a U missed measured ones by 0.5 eV on average, and was about as often too wide as too narrow.", "r²SCAN+U can choose the wrong magnetic order, or give one to a crystal that really has none."], "caution": "Some of these results are doubtful; see the notes after them.", "structure": {"cell": {"a": 9.116, "c": 10.588}, "sites": [["Ca", "18e", 0.3624, 0, 0.25], ["Zn", "6a", 0, 0, 0.25], ["Mn", "6b", 0, 0, 0], ["O", "36f", 0.0248, 0.1787, 0.3924]], "relaxed_in": "r²SCAN+U (U = 1.7 eV on Mn)", "starting_structure": "a calculated one from the Materials Project"}, "values": {"sites": {"Ca": {"Vzz_1e21_V_per_m2": -1.62, "asymmetry": 0.82, "isotope": "43Ca", "quadrupole_coupling_size_MHz": 1.6, "highest_NQR_line_MHz": 0.318}, "Zn": {"Vzz_1e21_V_per_m2": -4.2, "asymmetry": 0.0, "isotope": "67Zn", "quadrupole_coupling_size_MHz": 12.4, "highest_NQR_line_MHz": 3.72}, "Mn": {"Vzz_1e21_V_per_m2": -0.045, "asymmetry": 0.0, "Vzz_axis": "along c", "isotope": "55Mn", "quadrupole_coupling_size_MHz": 0.359, "highest_NQR_line_MHz": 0.108}, "O": {"Vzz_1e21_V_per_m2": 4.79, "asymmetry": 0.84, "isotope": "17O", "quadrupole_coupling_size_MHz": 2.97, "highest_NQR_line_MHz": 0.806}}}, "ground_state": {"method": "r²SCAN+U", "program": "dft", "energy_above_hull_meV_per_atom": 0, "magnetic_order": "antiferromagnetic"}, "notes_on_the_results": {"notes": ["By Löwdin's projections, Mn's d orbitals hold 5.03 electrons, and dxy + dx²−y² − (dxz + dyz)/2 − dz² is +0.02, with z along the axis of Vzz. These counts move charge from anions to cations, so they compare only between sites with like neighbours, and to about 0.03 electron. A positive imbalance makes Vzz more positive, but uneven p orbitals, which aren't counted, often outweigh it.", "Where the asymmetry is near 1, Vzz's sign and axis say little."]}, "run_times": {"this_property": ["r²SCAN+U single point with electric field gradients (22 atoms, 175 k-points, spin-polarised): 11 s on 16 vCPUs (AMD EPYC).", "r²SCAN+U single point (22 atoms, 175 k-points, spin-polarised): 18 s on 16 vCPUs (AMD EPYC).", "Together these used 7.7 vCPU-minutes."]}}